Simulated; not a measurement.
{"formula": "BaSeO4", "space_group": "I4_1/a", "property": "effective masses", "method": {"name": "r²SCAN without spin–orbit coupling or phonons, as the bare bands' conductivity masses, averaged over each edge's carriers at 300 K", "program": "The DFT code and BoltzTraP2 26.3.1", "known_error": "We have no test on bands as narrow as its holes', whose masses depend strongly on the functional, and whose real carriers often hop as small polarons, while in our tests the electrons' masses of 12 semiconductors were 8% off HSE06's."}, "notes": ["A carrier's mass is the harmonic mean over directions.", "The distance to the next band is the least at one k-point, among the states within 0.1 eV of the edge.", "Coordinates of k are in the reciprocal axes of the conventional cell.", "The remaining notes are on the crystal's structure and ground state.", "The gap in r²SCAN is typically 20 to 30% too narrow, by our tests."], "structure": {"origin_choice": 2, "cell": {"a": 5.418, "c": 12.989}, "sites": [["Ba", "4a", 0, 0.25, 0.125], ["Se", "4b", 0, 0.25, 0.625], ["O", "16f", 0.0879, 0.0135, 0.6956]], "relaxed_in": "r²SCAN", "starting_structure": "a calculated one from the Open Quantum Materials Database"}, "values": {"electron_mass_mₑ": 0.54, "electron_masses_by_direction_mₑ": {"in the ab plane": 0.57, "along c": 0.48}, "electron_density_of_states_mass_mₑ": 0.53, "effective_density_of_conduction_states_at_300_K_per_cm3": 9.7e+18, "conduction_bottom_at": "Γ", "distance_to_the_next_conduction_band_eV": 0.95, "hole_mass_mₑ": 5.1, "hole_masses_by_direction_mₑ": {"in the ab plane": 4.6, "along c": 6.3}, "hole_density_of_states_mass_mₑ": 10, "effective_density_of_valence_states_at_300_K_per_cm3": 8e+20, "valence_top_at": "near k = (0.29, 0.11, 0.02)", "distance_to_the_next_valence_band_eV": 0.05}, "ground_state": {"method": "r²SCAN", "program": "dft", "energy_above_hull_meV_per_atom": 23, "magnetic_order": "none"}, "notes_on_the_results": {"notes": ["The remaining notes are on the crystal's structure and ground state.", "The crystal lies 23 meV per atom above another structure of this formula, a measured one (COD 8102886) in space group Pnma."]}, "run_times": {"this_property": ["r²SCAN single point with band energies, 3 runs (12 atoms, 75 k-points): from 8 s (bands at 21 k-points) to 13 s (bands at 44 k-points) on 4 vCPUs, summing to 30 s.", "r²SCAN single point with band energies, 4 runs (12 atoms, 75 k-points): from 6 s (bands at 265 k-points) to 11 s (bands at 320 k-points) on 16 vCPUs (AMD EPYC), summing to 38 s.", "BoltzTraP2, band interpolation and Boltzmann transport (12 atoms, 7 bands, 570 irreducible k-points): 19 s on 4 vCPUs (AMD EPYC).", "Together these used 13 vCPU-minutes."]}}